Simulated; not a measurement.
{"series": "Permittivity and gap: rutile TiO₂ with 2 Al for Ti and 1 O vacancy in 16 formula units, in the lowest arrangement found, as a (hkl) film strained 50% of the way to the lattice of SnO₂", "what_changes": "the film's plane", "about": "These values are gathered from the members' own records, and the series may have further members that aren't given here. A pair of members is compared in the methods that have both. The methods disagree on it if two put it in opposite orders, each by more than any stated margin, and it's otherwise too close to tell if one is within that margin. Signs are counted likewise. A percentage is null where the mean size is within the margin. Agreement between methods doesn't show that they're right.", "quantities": [{"quantity": "1000 over the static permittivity normal to the film", "methods_and_checks": ["DFT in VASP at 0 K, in small ordered cells, from structures that the learned potential PET-MAD proposed. Each functional has its own relaxations. A ferroelectric cell's permittivity is that of one frozen domain. So a dopant or strain that makes it more polar can lower it here, and yet raise it at room temperature, by bringing the Curie point nearer. No such permittivity has a check against measurements. Of the checks against measurements that bear on such cells, r²SCAN+rVV10 passed 1 and missed 4, as the members' records say. It missed the check of changes with doping and alloying. A doped cell is one arrangement in one shape of cell, either of which can decide the sign of a change. Undoped rutile TiO₂ is much too soft here. Its permittivity in r²SCAN+rVV10 is about 270 along a and 440 along c, against a measured 90 and 167 at room temperature, and 115 and 251 at 4 K (Samara and Peercy). So it probably turns polar too readily with strain or dopants. In PBEsol even the stress-free crystal distorts, by its vibration at (½, ½, ¼), which the real one doesn't."], "members": [{"member": "(101)", "note": "Its own record lists a doubt."}, {"member": "(110)", "note": "Its own record lists a doubt."}]}, {"quantity": "1000 over the mean static permittivity", "methods_and_checks": ["DFT in VASP at 0 K, in small ordered cells, from structures that the learned potential PET-MAD proposed. Each functional has its own relaxations. A ferroelectric cell's permittivity is that of one frozen domain. So a dopant or strain that makes it more polar can lower it here, and yet raise it at room temperature, by bringing the Curie point nearer. No such permittivity has a check against measurements. Of the checks against measurements that bear on such cells, r²SCAN+rVV10 passed 1 and missed 4, as the members' records say. It missed the check of changes with doping and alloying. A doped cell is one arrangement in one shape of cell, either of which can decide the sign of a change. Undoped rutile TiO₂ is much too soft here. Its permittivity in r²SCAN+rVV10 is about 270 along a and 440 along c, against a measured 90 and 167 at room temperature, and 115 and 251 at 4 K (Samara and Peercy). So it probably turns polar too readily with strain or dopants. In PBEsol even the stress-free crystal distorts, by its vibration at (½, ½, ¼), which the real one doesn't."], "members": [{"member": "(101)", "note": "Its own record lists a doubt."}, {"member": "(110)", "note": "Its own record lists a doubt."}]}, {"quantity": "the permittivity between fields of ±1 MV/cm normal to the film", "methods_and_checks": ["DFT in VASP at 0 K, in small ordered cells, from structures that the learned potential PET-MAD proposed. Each functional has its own relaxations. Of the checks against measurements that bear on such cells, r²SCAN+rVV10 passed none and missed 1, as the members' records say. A doped cell is one arrangement in one shape of cell, either of which can decide the sign of a change."], "members": [{"member": "(101)", "note": "The field switches it in every functional. Its own record lists a doubt."}, {"member": "(110)", "note": "Its own record lists a doubt."}]}, {"quantity": "the gap, in eV", "methods_and_checks": ["DFT in VASP at 0 K, in small ordered cells, from structures that the learned potential PET-MAD proposed. Each functional has its own relaxations, but for the hybrids and any G₀W₀, which are on the r²SCAN+rVV10 structures. Of the checks against measurements that bear on such cells, HSE06 passed 1 and missed none, as the members' records say. A doped cell is one arrangement in one shape of cell, either of which can decide the sign of a change."], "members": [{"member": "(101)", "note": "Its own record lists a doubt.", "r²SCAN+rVV10": 2.42, "PBEsol": 2.1, "LDA": 2.03, "HSE06": 3.62, "dielectric-dependent hybrid": 3.47}, {"member": "(110)", "note": "Its own record lists a doubt.", "r²SCAN+rVV10": 2.34, "PBEsol": 2.03, "LDA": 1.93, "HSE06": 3.55, "dielectric-dependent hybrid": 3.38}], "agreement": {"margin": 0.02, "all methods": {"on_each_member's_sign": {"agree": 2, "disagree": 0}, "on_each_pair's_order": {"agree": 1, "disagree": 0}}, "PBEsol against r²SCAN+rVV10": {"on_each_member's_sign": {"agree": 2, "disagree": 0}, "on_each_pair's_order": {"agree": 1, "disagree": 0}, "mean_difference": -0.315, "mean_absolute_difference_as_percent_of_the_mean_size": 13.2, "mean_absolute_difference_in_changes_between_members_as_percent_of_their_mean_size": 12.5}, "LDA against r²SCAN+rVV10": {"on_each_member's_sign": {"agree": 2, "disagree": 0}, "on_each_pair's_order": {"agree": 1, "disagree": 0}, "mean_difference": -0.4, "mean_absolute_difference_as_percent_of_the_mean_size": 16.8, "mean_absolute_difference_in_changes_between_members_as_percent_of_their_mean_size": 25.0}, "HSE06 against r²SCAN+rVV10": {"on_each_member's_sign": {"agree": 2, "disagree": 0}, "on_each_pair's_order": {"agree": 1, "disagree": 0}, "mean_difference": 1.21, "mean_absolute_difference_as_percent_of_the_mean_size": 50.6, "mean_absolute_difference_in_changes_between_members_as_percent_of_their_mean_size": 12.5}, "dielectric-dependent hybrid against r²SCAN+rVV10": {"on_each_member's_sign": {"agree": 2, "disagree": 0}, "on_each_pair's_order": {"agree": 1, "disagree": 0}, "mean_difference": 1.05, "mean_absolute_difference_as_percent_of_the_mean_size": 43.9, "mean_absolute_difference_in_changes_between_members_as_percent_of_their_mean_size": 12.5}}}]}